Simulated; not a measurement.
{"formula": "C17H16Br2N2O2Zn", "space_group": "P-1", "property": "Bader charges", "method": {"name": "r²SCAN+rVV10, with Bader's analysis of the density", "program": "our DFT code", "known_error": "In our tests on over 100 crystals, our DFT code's and VASP's mean charges of an element differed by 0.01 e in the median, and by about 0.3 e at most, in perchlorates, where our DFT code's match a calculation with all the electrons."}, "notes": ["Sites are numbered by element in the order of the structure's list, and are given only where an element's atoms differ by 0.05 e or more.", "A Bader charge is not an oxidation state: in a salt it's usually smaller, and in an alloy it also counts how the atoms share the space.", "Our own script averages the atoms' charges, and gives any maximum of the density on a bond between two like atoms of a non-metal or metalloid to those atoms.", "The remaining notes are on the crystal's structure and ground state.", "In a crystal of molecules, the gap in r²SCAN+rVV10 was typically 35 to 45% narrower than by G₀W₀ in our tests."], "values": {"mean_charges_e": {"N": -1.21, "H": 0.07, "Zn": 1.33, "C": 0.16, "O": -1.26, "Br": -0.11}, "charges_of_unlike_sites_e": {"N1": -1.13, "N2": -1.3, "H1": 0.46, "H2": 0.02, "H3": 0.0, "H4": 0.05, "H5": 0.02, "H6": 0.03, "H7": 0.05, "H8": 0.01, "H9": 0.04, "H10": 0.03, "H11": 0.06, "H12": 0.05, "H13": 0.05, "H14": 0.06, "H15": 0.06, "H16": 0.06, "C1": 0.32, "C2": 0.35, "C3": 0.01, "C4": 0.72, "C5": 0.02, "C6": 0.31, "C7": 0.0, "C8": -0.12, "C9": 0.02, "C10": -0.02, "C11": 0.75, "C12": -0.05, "C13": -0.1, "C14": -0.01, "C15": -0.03, "C16": 0.66, "C17": -0.04}, "mean_basin_volumes_Å3": {"N": 12.0, "H": 6.5, "Zn": 10.9, "C": 9.2, "O": 15.0, "Br": 36.8}}, "structure": {"cell": {"a": 6.753, "b": 9.983, "c": 12.795, "alpha": 102.85, "beta": 95.31, "gamma": 103.56}, "sites": [["N", "2i", 0.1019, 0.2825, 0.4623], ["N", "2i", 0.121, 0.4118, 0.2665], ["H", "2i", -0.0118, 0.314, 0.5022], ["H", "2i", 0.0884, 0.7329, 0.8648], ["H", "2i", 0.1102, 0.9174, 0.5954], ["H", "2i", 0.0682, 0.4719, 0.1256], ["H", "2i", 0.1066, 0.1078, 0.3375], ["H", "2i", 0.1148, 0.204, 0.1861], ["H", "2i", 0.1538, 0.1439, 0.7165], ["H", "2i", 0.1562, 0.1225, 0.5365], ["H", "2i", 0.2262, 0.735, 0.6839], ["H", "2i", 0.2336, 0.9015, 0.7692], ["H", "2i", 0.2152, 0.6844, 0.0915], ["H", "2i", 0.3777, 0.2329, 0.5056], ["H", "2i", 0.359, 0.9268, 0.4817], ["H", "2i", 0.3905, 0.5465, 0.9498], ["H", "2i", 0.4236, 0.0686, 0.3458], ["H", "2i", 0.4778, 0.6619, 0.8022], ["Zn", "2i", 0.2768, 0.461, 0.4265], ["C", "2i", -0.0076, 0.1596, 0.3711], ["C", "2i", 0.0055, 0.267, 0.2098], ["C", "2i", 0.1297, 0.8027, 0.7181], ["C", "2i", 0.1346, 0.506, 0.2117], ["C", "2i", 0.2254, 0.2573, 0.7349], ["C", "2i", 0.2324, 0.2327, 0.5374], ["C", "2i", 0.2252, 0.6563, 0.2533], ["C", "2i", 0.2715, 0.3375, 0.8415], ["C", "2i", 0.2529, 0.7379, 0.1772], ["C", "2i", 0.2727, 0.3218, 0.6514], ["C", "2i", 0.2671, 0.7244, 0.3665], ["C", "2i", 0.3319, 0.8746, 0.396], ["C", "2i", 0.324, 0.884, 0.2101], ["C", "2i", 0.3574, 0.4834, 0.8665], ["C", "2i", 0.3657, 0.9535, 0.3201], ["C", "2i", 0.3692, 0.4691, 0.6748], ["C", "2i", 0.4051, 0.5484, 0.7832], ["O", "2i", 0.2455, 0.6567, 0.4429], ["O", "2i", 0.4295, 0.5294, 0.5957], ["Br", "2i", 0.215, 0.2423, 0.9534], ["Br", "2i", 0.3554, 0.9912, 0.1044]], "relaxed_in": "r²SCAN+rVV10", "starting_structure": "a measured one from the Crystallography Open Database"}, "ground_state": {"method": "r²SCAN+rVV10", "program": "our DFT code", "energy_above_hull_meV_per_atom": 250, "magnetic_order": "none"}, "notes_on_the_results": {"notes": ["The remaining notes are on the crystal's structure and ground state.", "Its volume ends 7% smaller than in the measured structure from which it began. The calculation leaves out thermal and zero-point expansion."]}, "run_times": {"this_property": ["Our DFT code, r²SCAN+rVV10 single point with Bader charges (80 atoms, 72 k-points): 2.0 min on 16 vCPUs (Intel Xeon)."]}}